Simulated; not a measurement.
{"formula": "PdAuGa2", "space_group": "P2_1/m", "property": "plasma frequency and Fermi velocity", "method": {"name": "r²SCAN", "program": "The DFT code and BoltzTraP2 26.3.1", "known_error": "In our tests on 28 metals, its plasma frequencies missed the measured ones by 13% in the median and were mostly too high, most of all in the magnets Fe and FeSn, at 1.7 and 2.6 times the measured."}, "notes": ["BoltzTraP2 interpolated the bands from 1162 irreducible k-points. The sums over the Fermi surface are at 300 K, without spin–orbit coupling. The plasma frequency is Drude's, unscreened. All electrons are taken to have one mean free path λ, which isn't calculated. Correlations that make electrons heavier are left out."], "structure": {"cell": {"a": 4.45, "b": 4.888, "c": 5.877, "beta": 90.72}, "sites": [["Pd", "2e", 0.1248, 0.25, 0.3726], ["Au", "2e", 0.1284, 0.25, 0.8714], ["Ga", "2e", 0.6136, 0.25, 0.1354], ["Ga", "2e", 0.6248, 0.25, 0.6128]], "relaxed_in": "r²SCAN", "starting_structure": "a calculated one from the Alexandria database"}, "values": {"plasma_frequency_eV": 6.21, "rms_fermi_velocity_1e5_m_per_s": 9.18, "resistivity_times_mean_free_path_1e-16_ohm_m2": 12.2, "lowest_plasma_frequency_eV": 5.91, "highest_plasma_frequency_eV": 6.67, "resistivity_times_mean_free_path_along_best_axis_1e-16_ohm_m2": 11.1, "resistivity_times_mean_free_path_along_worst_axis_1e-16_ohm_m2": 13.1}, "ground_state": {"method": "r²SCAN", "program": "dft", "energy_above_hull_meV_per_atom": 102, "magnetic_order": "none"}, "notes_on_the_results": {"notes": ["The plasma frequency is 6.67 eV at 7° from the normal to the bc plane, 6.01 along b and 5.91 at 7° from c, with a root mean square of 6.21. On their own k-mesh, these sums have 0.28 states per eV and atom at the Fermi level.", "The resistivity times λ is 11.1 × 10⁻¹⁶ Ω m² at 9° from the normal to the bc plane, 12.5 at 9° from c and 13.1 along b, with a harmonic mean of 12.2."]}, "run_times": {"this_property": ["r²SCAN single point with band energies, 5 runs (8 atoms, 350 k-points): from 9 s (bands at 164 k-points) to 18 s (bands at 320 k-points) on 16 vCPUs, summing to 64 s.", "BoltzTraP2, band interpolation and Boltzmann transport, 3 runs (8 atoms, 6 bands): from 10 s (445 irreducible k-points) to 16 s (1,162 irreducible k-points) on 4 vCPUs (AMD EPYC), summing to 40 s.", "Together these used 20 vCPU-minutes."]}}